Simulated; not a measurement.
{"formula": "Nd2Zn6Ge3", "space_group": "P-62m", "property": "Seebeck coefficient against doping and temperature", "of": {"carriers": "electrons"}, "method": {"name": "Boltzmann equation at a constant relaxation time, on HSE06's bands without spin–orbit coupling, as our own script fitted them to its levels and r²SCAN's", "program": "Our DFT code and BoltzTraP2 26.3.1", "known_error": "In our tests on five undoped semimetals at 300 K, it had the wrong sign in two, and missed the measured coefficients by 8 to 79 μV/K, while it gave another, Fe₂VAl, a false gap of about 1 eV. In later tests with our DFT code on ScAs and WSi₂, whose bands overlap by over 1 eV, it had the right signs, and missed their small coefficients by up to 7 μV/K. Our only test on a doped crystal whose bands overlap by over 0.1 eV in r²SCAN was Cu₃SbSe₄, which is really a semiconductor, and there it missed measured coefficients by up to 370 μV/K. Those tests were with spin–orbit coupling."}, "notes": ["Each mass is that of one parabolic band with as many electrons and the same conductivity or Seebeck coefficient. Those are of the electrons alone, and count the undoped crystal's own among them.", "The values without an axis are for grains of all orientations side by side.", "While one sign of carrier conducts, the coefficient depends on how the relaxation time changes with energy, and not on its length. The second set of values has scattering in proportion to the density of states, which in doped crystals missed measurements by more, nearly always falling short, and sometimes had the wrong sign. Among undoped semimetals it had the measured sign in CoSi, NbP, NbAs, TaAs and ScAs, but on r²SCAN's bands not in Fe₂VAl.", "Doping only moves the Fermi level in the static crystal's bands, which is crude at 10²¹ per cm³. Phonon drag and polarons are left out, and whether the crystal can be so doped or so heated isn't calculated.", "The remaining notes are on the crystal's structure and ground state.", "Nd is calculated as trivalent, with its 4f electrons held in the core, so their moment and levels are left out. Its PAW file is pslibrary's, regenerated with an added f projector that was set by agreement with VASP."], "caution": "Some of these results are doubtful; see the notes after them.", "structure": {"cell": {"a": 7.597, "c": 4.081}, "sites": [["Nd", "2c", "1/3", "2/3", 0], ["Zn", "3f", 0.1884, 0, 0], ["Zn", "3g", 0.7108, 0, 0.5], ["Ge", "3g", 0.3802, 0, 0.5]], "relaxed_in": "r²SCAN", "starting_structure": "a measured one from the Crystallography Open Database"}, "values": {"seebeck_coefficient_microvolt_per_K": null}, "ground_state": {"method": "r²SCAN", "program": "our DFT code", "energy_above_hull_meV_per_atom": 0, "magnetic_order_without_4f_moments": "none"}, "notes_on_the_results": {"notes": ["The interpolation puts a band edge 53 meV beyond every calculated level, which is more than our check allows. So the figures are only a guide, and aren't counted as this crystal's values.", "The bands are r²SCAN's, corrected by a fit to HSE06's own levels at 41 k-points. Near the edges the fit misses a point that is left out of it by about 7 meV, on average.", "The bands have an overlap of 1.32 eV, against an overlap of 1.15 eV in r²SCAN. A narrow gap or an overlap can change much with the method, and these results with it. The 4f electrons of Nd are held in the core. That leaves out their moments, which would scatter the carriers, and their levels, which may lie in the gap and trap them.", "Within 0.3 eV of their bottom, the conduction bands have minima at a point near k = (0.33, 0.33, 0.28) (4 valleys). Here k is in the reciprocal axes of the conventional cell. Valleys with a barrier of under 15 meV between them count as one.", "These bands leave out spin–orbit coupling, which our DFT code can't give with the PAW files that we made to hold 4f in the core. It would change the coefficient wherever it splits or moves a band's edge. In VASP's r²SCAN, the bands have an overlap of 1.12 eV with it, and an overlap of 1.04 eV without.", "BoltzTraP2 interpolated the bands from 645 k-points that symmetry leaves distinct, and misses further points in and around the overlap by about 6 meV.", "If the real crystal has a gap, even HSE06 may leave it too narrow or closed, since the structure was relaxed without one, which can move the bonds that set it.", "The undoped crystal's own electrons and holes change the coefficient by 10 μV/K or more up to 10²¹ per cm³ at 300 K, up to 10²¹ at 600 K and up to 10²¹ at 900 K, and the second set's often at heavier doping and lower temperature too. Those values hang on the overlap, and on giving electrons and holes the same relaxation time.", "The undoped values hang on the overlap, and the coefficient above all on the assumption that electrons and holes have the same relaxation time. At 300, 600 and 900 K the two sets disagree even in its sign, so the bands alone don't settle it.", "The highest power factor is sought among the dopings of 10¹⁷ to 10²¹ per cm³ that give the coefficient the carriers' own sign, and leave the Fermi level within 0.5 eV of the overlap. At 300, 600 and 900 K its coefficient is under 100 μV/K in size, so the carriers' own conduction of heat would leave a poor thermoelectric."]}, "run_times": {"this_property": ["Our DFT code, r²SCAN single point with band energies, 4 runs (11 atoms, 360 k-points): from 39 s (bands at 9 k-points) to 53 s (bands at 62 k-points) on 4 vCPUs (Intel Xeon), summing to 3.1 min.", "Our DFT code, r²SCAN single point with band energies, 5 runs (11 atoms, 360 k-points): from 11 s (bands at 126 k-points) to 28 s (bands at 139 k-points) on 16 vCPUs, summing to 97 s.", "Gaussian-process model of a hybrid's correction to the bands, 3 runs: 1 to 2 s each on 4 vCPUs (AMD EPYC), summing to 5 s.", "Our DFT code, HSE06 single point with band energies, 2 runs (11 atoms, 45 k-points, light settings): 2.1 min (bands at 14 k-points) and 2.9 min (bands at 18 k-points) on 16 vCPUs (Intel Xeon).", "BoltzTraP2, band interpolation and Boltzmann transport (11 atoms, 12 bands, 645 irreducible k-points): 23 s on 4 vCPUs (AMD EPYC).", "BoltzTraP2, band interpolation and search for valleys (11 atoms, 12 bands, 645 irreducible k-points): 15 s on 4 vCPUs (AMD EPYC).", "Together these used 2.0 vCPU-hours."]}}